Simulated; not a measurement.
{"formula": "AgRhO2", "space_group": "R-3m", "property": "point defect", "of": {"defect": "Rh on Ag's site"}, "method": {"name": "DD-RSH-CAM supercell at one k-point, with the atoms held where r²SCAN left them after a search in PBEsol, and corrected for its size", "program": "VASP 6.6.1, with our DFT code for the band gap and the permittivities, and pydefect 0.10.1 for the correction", "known_error": "This sort of defect wasn't checked systematically, but donors' levels deeper than 0.1 eV were 0.4 eV from measured ones on average, and anion vacancies' 0.2 eV."}, "notes": ["Charges from +4 to −2 were calculated, in a supercell of 72 atoms whose images lie 9.9 Å apart. There, at one mean-value k-point, away from Γ, VASP relaxed 20 defect structures with PBEsol, and then, with r²SCAN, the best at each charge that the defect held. A relaxation stops, often at its first step in the second functional, once it is predicted to gain under 4 meV more in the first or 8 meV in the second, and that gain is counted. One that runs out of steps may have up to 50 meV left. The size correction (after Kumagai and Oba) uses a static permittivity of 11.8 to 12.4 by axis.", "VASP then ran DD-RSH-CAM on four of the defect's structures and on the perfect cell, with the atoms held. Those are the states that were stable in r²SCAN or might become so, with any other spin that lay lowest in PBEsol but that neither of the two could hold, and the hybrid hasn't tested any other charge. The valence-band top is the perfect cell's highest level, moved by r²SCAN's step from its k-point to the true top, and the gap of 2.4 eV is DD-RSH-CAM's by our DFT code. DD-RSH-CAM's share of exact exchange falls from 100% at short range to 10% at long range, which is the inverse of the crystal's electronic permittivity, and is half way between at 0.3 Å. Where a band edge is made of d levels whose shell isn't full, DD-RSH-CAM's gap can be far too wide: by 1 to 3 eV in the monoxides from MnO to NiO (Liu et al., 2020, J. Phys.: Condens. Matter 32, 015502). In our tests it is 0.7 eV too wide in TiO₂, whose shell is empty, and in LiCoO₂, whose cobalt has no moment, it is 6.5 eV where HSE06 gives 4.2.", "Each charge's spin was chosen at a k-point that splits degenerate levels, and in PBEsol unless another came close there, so a higher one may be the true one. Only the nearest neighbours are listed, so longer bonds may be left out.", "The remaining notes are on the crystal's structure and ground state.", "r²SCAN puts Cu's and Ag's filled d levels too high, so such a compound's gap is typically 0.8 to 1.5 eV too narrow, and can close."], "caution": "Some of these results are doubtful; see the notes after them.", "values": {"host_band_gap_eV": 2.42, "stable_charges": [1, 0, -1, -2], "transition_levels": [{"charges": "+1/0", "above_valence_band_eV": 0.5, "below_conduction_band_eV": 1.92}, {"charges": "0/-1", "above_valence_band_eV": 1.93, "below_conduction_band_eV": 0.49}, {"charges": "-1/-2", "above_valence_band_eV": 2.39, "below_conduction_band_eV": 0.03}]}, "structure": {"cell": {"a": 3.075, "c": 18.684}, "sites": [["Ag", "3a", 0, 0, 0], ["Rh", "3b", 0, 0, 0.5], ["O", "6c", 0, 0, 0.1126]], "relaxed_in": "r²SCAN", "starting_structure": "a calculated one from the Materials Project"}, "ground_state": {"method": "r²SCAN", "program": "our DFT code", "energy_above_hull_meV_per_atom": 0, "magnetic_order": "none"}, "notes_on_the_results": {"notes": ["As the Fermi level rises through the gap, the defect's charge goes from +1 to 0, then −1, then −2. (+1/0) lies 0.50 eV above the valence-band top and 1.92 eV below the conduction-band bottom. (0/−1) lies 1.93 eV above the valence-band top and 0.49 eV below the conduction-band bottom. (−1/−2) lies 2.39 eV above the valence-band top and 0.03 eV below the conduction-band bottom.", "Counting from the valence-band top, the study from r²SCAN's energies, in HSE06's gap of 2.1 eV, has (+1/0) at 0.84 eV; (0/−1) at 1.42 eV; (−1/−2) at 1.91 eV. That puts (+1/0) 1.27 eV, (0/−1) 0.69 eV and (−1/−2) 0.20 eV below HSE06's conduction-band bottom. Not all of that study's levels are settled.", "At a charge of +1, with three unpaired electrons and 73% of the atoms' spin on one Rh, it has 2 O at 1.98 Å, where Ag had 2 O at 2.10 Å. At a charge of 0, with two unpaired electrons and 81% of the atoms' spin on one Rh, it has 2 O at 2.01 Å, where Ag had 2 O at 2.10 Å. At a charge of −1, with one unpaired electron and 52% of the atoms' spin on one Rh, it has 2 O at 2.04 Å, where Ag had 2 O at 2.10 Å. At a charge of −2, it has 2 O at 2.03 Å, where Ag had 2 O at 2.10 Å.", "Where Rh has a partly filled d or f shell, its levels are less sure, since its structures and spins come from semilocal functionals, and a hybrid too can misplace such a shell. This method has missed carriers that trap themselves on low-spin Co in its oxides, so it may miss one on Rh here, and a level near a band edge may in truth be deeper. That near the conduction-band bottom, and at so high a charge, (−1/−2) may not lie in the gap at all, given the error of the correction for the cell's size.", "In r²SCAN another spin lay about as low at a charge of 0. The hybrid may not have been run with that spin, so such a charge may be more stable than it seems here."]}, "run_times": {"this_property": ["Our DFT code, r²SCAN DFPT permittivity and Born charges with their ground state (4 atoms, 400 k-points, further k-points of its own for the field's response): 21 s on 4 vCPUs (AMD EPYC).", "Our DFT code, RPA@r²SCAN dielectric matrix at one q-point with its ground state (4 atoms, 16 k-points, 458 empty bands, 150 eV screening cutoff): 4 s on 4 vCPUs (AMD EPYC).", "Our DFT code, DD-RSH-CAM single point (4 atoms, 432 k-points): 20 s on 16 vCPUs (AMD EPYC).", "Our DFT code, DD-RSH-CAM's screened stand-in single point with band energies (4 atoms, 432 k-points, bands at 4 k-points): 47 s on 16 vCPUs (AMD EPYC).", "Our DFT code, r²SCAN single point (4 atoms, 256 k-points): 4 s on 4 vCPUs (AMD EPYC).", "Our DFT code, HSE06 single point with band energies (4 atoms, 432 k-points, bands at 4 k-points): 52 s on 16 vCPUs (AMD EPYC).", "Our DFT code, r²SCAN single point with band energies (4 atoms, 432 k-points, bands at 4 k-points): 4 s on 4 vCPUs (AMD EPYC).", "Our DFT code, r²SCAN DFPT Γ-point phonons, permittivity and Born charges with their ground state (4 atoms, 400 k-points, further k-points of its own for the field's response): 33 s on 4 vCPUs (Intel Xeon).", "pydefect, finite-size charge corrections, 25 runs: 2 to 3 s each on 4 vCPUs, summing to 67 s.", "Its runs, timed or not, include those on the perfect crystal, and the semilocal search for the defect's structures."]}}